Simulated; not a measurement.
{"formula": "NiFeGaO4", "space_group": "P4_122", "property": "effective masses", "method": {"name": "r²SCAN+U without spin–orbit coupling or phonons, as the bare bands' conductivity masses, averaged over each edge's carriers at 300 K", "program": "The DFT code and BoltzTraP2 26.3.1"}, "notes": ["A carrier's mass is the harmonic mean over directions.", "The distance to the next band is the least at one k-point, among the states within 0.1 eV of the edge.", "The masses are averaged over magnetic domains.", "The moments are held in their order, which a real crystal may have lost at 300 K. Another order, even of nearly the same energy, can halve or double a heavy mass.", "These masses can depend strongly on the U, and with the same U two codes differed by a quarter in one of our tests. Real carriers in such a crystal may hop as small polarons, which are left out.", "The remaining notes are on the crystal's structure and ground state.", "In our tests on oxides, the gap in r²SCAN with a U missed measured ones by 0.5 eV on average, and was about as often too wide as too narrow.", "r²SCAN+U can choose the wrong magnetic order, or give one to a crystal that really has none."], "caution": "Some of these results are doubtful; see the notes after them.", "values": {"electron_mass_mₑ": 7.4, "electron_masses_by_direction_mₑ": {"in the ab plane": 9.3, "along c": 5.3}, "electron_density_of_states_mass_mₑ": 5.1, "effective_density_of_conduction_states_at_300_K_per_cm3": 2.9e+20, "distance_to_the_next_conduction_band_of_its_spin_eV": 0.04, "hole_mass_mₑ": 3.0, "hole_masses_by_direction_mₑ": {"in the ab plane": 4.0, "along c": 2.0}, "hole_density_of_states_mass_mₑ": 7.6, "effective_density_of_valence_states_at_300_K_per_cm3": 5.2e+20, "distance_to_the_next_valence_band_of_its_spin_eV": 0.0}, "structure": {"cell": {"a": 5.891, "c": 8.324}, "sites": [["Ni", "4a", 0, 0.2459, 0], ["Fe", "4b", 0.5, 0.2397, 0], ["Ga", "4c", 0.2518, 0.2518, 0.375], ["O", "8d", 0.0078, 0.2546, 0.7519], ["O", "8d", 0.2558, 0.4896, 0.993]], "relaxed_in": "r²SCAN+U (U = 2.4 eV on Ni and 2.5 eV on Fe)", "starting_structure": "a guess, made by putting other elements into another crystal's structure, and relaxing or resizing it with learned potentials"}, "ground_state": {"method": "r²SCAN+U", "program": "dft", "energy_above_hull_meV_per_atom": 16, "magnetic_order": "antiferromagnetic"}, "notes_on_the_results": {"notes": ["The magnetic cell is twice as large as the crystal's primitive cell. That folds the bands, so the next band can be the same one, brought from another wavevector."], "on_the_method": {"known_error": "We have no test on magnets or on bands as narrow as its electrons', whose masses depend strongly on the functional and the U, and whose real carriers often hop as small polarons."}}, "run_times": {"this_property": ["r²SCAN+U single point with band energies, 10 runs (56 atoms, 96 k-points, spin-polarised): from 81 s (bands at 1 k-point) to 7.3 min (bands at 160 k-points) on 16 vCPUs (AMD EPYC), summing to 54 min.", "BoltzTraP2, band interpolation and Boltzmann transport (56 atoms, 38 bands, 540 irreducible k-points): 18 s on 4 vCPUs (Intel Xeon).", "Together these used 14 vCPU-hours."]}}